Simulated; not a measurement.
{"material": "amorphous SiO₂/largely crystalline HfO₂ with an oxide layer of 75% Ta and 25% Nb", "family": "dipole layers between amorphous silica and largely crystalline hafnia", "design": {"dopant": "Ta", "codopant": "Nb", "share": 25}, "added_cations_1e14_per_cm2": {"Nb": 1.81, "Ta": 5.44}, "method": "Learned potentials made this structure. NEP89 quenched the two films, and PET-MAD relaxed them, and then, with every mass set to 25 u, melted the middle of the stack at 5000 K, held it at 3200 K for 4.5 ps, cooled it to 1400 K in 9 ps and then to 100 K, and relaxed it. r²SCAN at 500 eV (PAW, Γ point, dipole correction) then relaxed it for up to 12 steps, towards 0.12 eV/Å. Atoms tagged 0 stayed where the potentials put them, and those tagged 2 moved as one body. The undoped stacks' and crystalline oxides' values were calculated beforehand in the DFT code, with the same PAW files. A threshold shift is the vacuum step of a blank, which is the same stack with a layer of HfO₂, less this stack's.", "check_against_measurements": "This method missed its check: for six elements, differences between mean shifts were 0.32 V off, where 0.25 was allowed and predicting no change gives 0.44. That supports a large change's direction, and not its size. The other quantities are unchecked. No measured shift was compared for Nb.", "limits": "There is no silicon channel, gate metal or fixed charge, and the layer was put at the interface by hand. The potentials have no explicit long-range electrostatics. PET-MAD's energies favour large dipoles more than r²SCAN's do, so it probably exaggerates differences between layers. The slab's free faces can set its gap. The melt's height is fixed by an assumed volume for each oxide, which the added thickness mostly repeats.", "note": "This is one small glass. Its step scatters from glass to glass by 0.6 to 1.2 V, depending on the layer, so only the mean of many is a prediction. A state's shares are as the DFT code divides it among the atoms, and another division would give other shares.", "zero_of_the_shifts": "The blank only adds HfO₂ to HfO₂, which should shift nothing, yet its vacuum step lies 0.26 ± 0.05 V from that of the stack with no layer, for an unknown cause. So the zero of these shifts is unsure by about that much, and those from the blank were mostly more negative than the measured ones. This layer's mean shift is negative from the blank and positive from the stack with no layer, so the calculation doesn't show which way it moves a threshold.", "threshold_shift_of_all_cells_V": {"mean": -0.196, "standard_error": 0.076, "cells": 127, "mean_from_the_stack_with_no_layer": 0.067}, "r2SCAN": {"vacuum_step_hafnia_less_silica_eV": -1.384, "slab_gap_eV": 3.456, "highest_filled_state_shares": {"Si": 0.0, "O": 0.95, "Hf": 0.04, "Ta": 0.01, "Nb": 0.0}, "lowest_empty_state_shares": {"Si": 0.0, "O": 0.31, "Hf": 0.03, "Ta": 0.2, "Nb": 0.45}, "threshold_shift_V": -0.144, "largest_force_left_eV_per_angstrom": 0.088, "dopants": {"Nb": {"effective_coordination_number": 4.48, "oxygen_bond_angstrom": 1.91, "share_of_its_oxygens_on_Si": 0.11, "share_of_its_oxygens_on_Hf": 0.33}, "Ta": {"effective_coordination_number": 5.13, "oxygen_bond_angstrom": 1.959, "share_of_its_oxygens_on_Si": 0.04, "share_of_its_oxygens_on_Hf": 0.64}}, "Si_O_Si_bridges": 46, "oxygens_on_one_Si": 4, "O_O_bonds": 0}, "structure_from_the_learned_potentials": {"cell_angstrom": [10.5, 10.5, 30.0], "elements": "Si O O O O O O O O O Si O Si O O Si Si Si O O O O Si O O O O O Si O O Si O O O Si Si O O O O O O O O Si O Si O O Si Si Si O Si Si Si Si O O Si O O Si O O O Si O O Si O O O Hf Hf Hf O O Hf Hf O O O O Hf O O O Hf O O Hf O O O Hf O O Hf Hf Hf O Hf O O O O Hf O Hf O O O Hf Hf O O O O Hf O Hf O Hf O O O O Hf O O O O O O O Hf O O O O Hf Hf Ta O O O O O Nb O O Ta O O O O O Ta O O O Nb Ta O O O Ta O O Ta", "tags": "1011111110001011000010010010010011111100010010001011111110001100110001112112111111112222111212121212212112212222211121222121221212221121112112221111111111111111111111111111", "positions_angstrom": [[7.628, 3.932, 12.593], [1.604, 3.578, 8.736], [9.091, 1.687, 9.543], [10.45, 3.527, 10.782], [8.223, 5.263, 11.924], [8.062, 9.884, 10.192], [6.611, 9.956, 12.747], [4.102, 2.528, 13.087], [5.551, 9.25, 10.516], [5.848, 6.997, 9.099], [1.526, 3.075, 7.203], [8.261, 9.441, 5.472], [9.531, 2.217, 10.988], [1.726, 1.472, 7.138], [9.988, 7.075, 12.003], [0.818, 7.961, 11.849], [8.939, 3.014, 6.118], [4.393, 4.19, 7.145], [9.164, 0.213, 7.595], [5.529, 4.785, 6.087], [4.469, 1.08, 10.829], [5.599, 0.946, 6.301], [9.341, 0.075, 5.978], [0.608, 9.304, 12.73], [7.541, 5.536, 7.656], [2.897, 3.779, 6.54], [5.403, 4.102, 14.912], [0.413, 10.182, 5.716], [8.28, 0.438, 8.916], [2.135, 7.197, 12.431], [4.138, 5.215, 8.378], [7.196, 8.347, 6.104], [1.929, 5.153, 10.909], [7.46, 7.826, 11.781], [0.939, 8.159, 10.229], [0.825, 0.404, 12.811], [2.1, 8.687, 9.243], [6.029, 4.051, 12.364], [1.435, 9.415, 7.956], [3.192, 10.084, 6.067], [8.231, 4.339, 5.415], [10.424, 1.048, 11.643], [5.116, 2.912, 7.841], [6.744, 0.899, 8.63], [8.498, 6.724, 9.745], [7.1, 5.345, 6.097], [7.702, 2.66, 7.142], [7.386, 6.855, 8.6], [2.918, 9.697, 10.206], [7.171, 6.848, 5.417], [1.481, 3.726, 10.331], [4.316, 6.538, 9.272], [3.391, 1.714, 11.891], [8.229, 2.628, 11.836], [4.42, 10.226, 9.928], [8.561, 6.71, 11.369], [6.969, 9.277, 11.278], [1.708, 10.411, 6.699], [7.702, 8.119, 7.634], [9.097, 1.572, 5.326], [4.796, 3.964, 13.416], [3.656, 5.096, 13.079], [4.488, 10.1, 8.296], [6.295, 1.896, 7.439], [3.151, 7.547, 8.741], [2.414, 0.652, 12.626], [5.653, 8.899, 6.122], [4.717, 10.113, 6.687], [10.487, 3.394, 6.629], [2.451, 2.644, 10.99], [2.98, 5.931, 11.871], [4.171, 6.369, 10.868], [4.69, 6.023, 24.673], [1.087, 6.066, 20.964], [5.082, 6.05, 19.286], [6.129, 9.526, 23.147], [10.258, 2.702, 19.334], [3.66, 2.491, 20.61], [7.304, 0.243, 15.354], [7.95, 0.685, 20.616], [2.382, 7.833, 20.456], [3.757, 9.522, 20.504], [3.986, 0.958, 18.65], [6.408, 5.957, 21.02], [2.249, 6.025, 24.622], [0.879, 2.525, 23.141], [9.941, 9.525, 24.673], [5.014, 0.776, 22.855], [3.626, 5.996, 20.759], [5.24, 2.594, 19.19], [8.921, 9.464, 20.56], [10.263, 7.775, 22.859], [5.267, 9.595, 19.158], [5.015, 7.774, 22.86], [2.853, 5.738, 16.546], [10.265, 4.276, 22.857], [7.138, 3.886, 15.901], [2.249, 2.526, 24.615], [10.068, 0.068, 16.735], [8.795, 4.274, 24.25], [6.132, 2.525, 23.152], [7.678, 4.284, 20.598], [9.941, 6.025, 24.673], [7.744, 7.88, 20.601], [1.314, 9.512, 21.1], [5.014, 4.274, 22.859], [2.29, 0.773, 22.66], [6.332, 4.366, 19.036], [0.88, 6.026, 23.147], [2.249, 9.529, 24.62], [3.542, 4.273, 24.247], [7.5, 2.528, 24.629], [7.542, 4.271, 22.666], [6.346, 2.606, 20.933], [2.592, 4.252, 20.526], [7.846, 0.78, 17.254], [7.542, 0.78, 22.666], [9.749, 7.943, 16.671], [7.541, 7.775, 22.665], [4.69, 9.524, 24.671], [3.543, 0.773, 24.245], [9.192, 4.413, 19.056], [6.129, 6.024, 23.149], [6.434, 9.615, 21.037], [3.544, 7.773, 24.249], [7.499, 9.528, 24.62], [3.631, 2.734, 16.679], [2.292, 4.277, 22.661], [8.889, 2.586, 20.906], [8.794, 7.774, 24.249], [9.943, 2.524, 24.67], [10.263, 0.774, 22.855], [8.651, 7.077, 18.829], [7.38, 9.268, 17.635], [4.69, 2.522, 24.674], [1.138, 2.484, 20.804], [6.521, 0.759, 19.079], [2.479, 0.611, 20.402], [7.5, 6.026, 24.622], [6.121, 7.795, 19.372], [0.745, 7.669, 18.981], [2.292, 7.775, 22.665], [0.879, 9.525, 23.145], [8.795, 0.774, 24.25], [0.679, 9.125, 17.511], [1.213, 4.641, 18.875], [5.39, 6.611, 17.24], [9.0, 2.417, 16.315], [7.798, 5.641, 16.554], [7.252, 8.107, 15.176], [3.742, 0.783, 16.572], [6.472, 2.356, 17.175], [3.541, 7.522, 18.747], [2.322, 4.049, 17.123], [0.283, 1.132, 14.173], [4.634, 8.177, 15.022], [4.454, 9.453, 17.258], [3.782, 4.246, 18.777], [2.035, 8.429, 16.528], [7.965, 7.54, 16.865], [1.032, 2.34, 17.788], [1.522, 10.278, 18.739], [2.044, 0.622, 16.044], [6.161, 9.566, 14.555], [0.264, 1.803, 15.951], [9.028, 6.063, 21.012], [7.998, 3.795, 14.15], [9.077, 1.166, 18.868], [3.885, 7.54, 16.613], [1.192, 3.542, 15.672], [4.722, 0.374, 15.053], [10.19, 6.062, 19.522]]}, "structure_after_r2SCAN": {"cell_angstrom": [10.5, 10.5, 30.0], "elements": "Si O O O O O O O O O Si O Si O O Si Si Si O O O O Si O O O O O Si O O Si O O O Si Si O O O O O O O O Si O Si O O Si Si Si O Si Si Si Si O O Si O O Si O O O Si O O Si O O O Hf Hf Hf O O Hf Hf O O O O Hf O O O Hf O O Hf O O O Hf O O Hf Hf Hf O Hf O O O O Hf O Hf O O O Hf Hf O O O O Hf O Hf O Hf O O O O Hf O O O O O O O Hf O O O O Hf Hf Ta O O O O O Nb O O Ta O O O O O Ta O O O Nb Ta O O O Ta O O Ta", "tags": "1011111110001011000010010010010011111100010010001011111110001100110001112112111111112222111212121212212112212222211121222121221212221121112112221111111111111111111111111111", "positions_angstrom": [[7.656, 3.907, 12.527], [1.604, 3.578, 8.736], [9.066, 1.716, 9.505], [10.481, 3.516, 10.794], [8.248, 5.239, 11.865], [8.095, 9.848, 10.147], [6.707, 10.023, 12.628], [4.142, 2.52, 13.081], [5.552, 9.237, 10.485], [5.848, 6.997, 9.099], [1.526, 3.075, 7.203], [8.261, 9.441, 5.472], [9.559, 2.205, 10.942], [1.726, 1.472, 7.138], [9.975, 7.09, 11.998], [0.826, 7.942, 11.837], [8.939, 3.014, 6.118], [4.393, 4.19, 7.145], [9.164, 0.213, 7.595], [5.529, 4.785, 6.087], [4.492, 1.083, 10.81], [5.599, 0.946, 6.301], [9.341, 0.075, 5.978], [0.638, 9.301, 12.692], [7.541, 5.536, 7.656], [2.897, 3.779, 6.54], [5.452, 4.15, 14.846], [0.413, 10.182, 5.716], [8.28, 0.438, 8.916], [2.129, 7.178, 12.445], [4.138, 5.215, 8.378], [7.196, 8.347, 6.104], [1.922, 5.184, 10.878], [7.434, 7.798, 11.738], [0.965, 8.125, 10.22], [0.849, 0.397, 12.702], [2.109, 8.683, 9.232], [6.058, 4.022, 12.3], [1.435, 9.415, 7.956], [3.192, 10.084, 6.067], [8.231, 4.339, 5.415], [10.471, 0.996, 11.496], [5.116, 2.912, 7.841], [6.744, 0.899, 8.63], [8.52, 6.727, 9.723], [7.1, 5.345, 6.097], [7.702, 2.66, 7.142], [7.386, 6.855, 8.6], [2.921, 9.693, 10.203], [7.171, 6.848, 5.417], [1.502, 3.741, 10.326], [4.315, 6.546, 9.255], [3.426, 1.734, 11.871], [8.262, 2.588, 11.808], [4.422, 10.224, 9.92], [8.565, 6.702, 11.344], [6.986, 9.254, 11.207], [1.708, 10.411, 6.699], [7.702, 8.119, 7.634], [9.097, 1.572, 5.326], [4.833, 3.966, 13.362], [3.68, 5.08, 13.028], [4.488, 10.1, 8.296], [6.295, 1.896, 7.439], [3.165, 7.56, 8.711], [2.435, 0.667, 12.573], [5.653, 8.899, 6.122], [4.717, 10.113, 6.687], [10.487, 3.394, 6.629], [2.518, 2.704, 10.983], [2.982, 5.934, 11.85], [4.161, 6.398, 10.852], [4.79, 6.016, 24.417], [1.172, 6.063, 20.701], [5.163, 6.023, 19.038], [6.228, 9.519, 22.89], [10.335, 2.687, 19.114], [3.755, 2.477, 20.36], [7.36, 0.26, 15.191], [8.062, 0.658, 20.39], [2.474, 7.823, 20.182], [3.861, 9.477, 20.221], [4.11, 0.922, 18.42], [6.498, 5.932, 20.762], [2.348, 6.018, 24.366], [0.978, 2.518, 22.885], [10.04, 9.518, 24.417], [5.114, 0.769, 22.599], [3.718, 5.966, 20.518], [5.344, 2.585, 18.935], [9.023, 9.436, 20.345], [10.363, 7.768, 22.602], [5.405, 9.591, 18.894], [5.115, 7.767, 22.603], [2.952, 5.684, 16.272], [10.364, 4.269, 22.601], [7.186, 3.909, 15.81], [2.348, 2.518, 24.358], [10.107, 0.062, 16.546], [8.894, 4.267, 23.994], [6.231, 2.518, 22.895], [7.773, 4.28, 20.343], [10.04, 6.018, 24.416], [7.832, 7.863, 20.352], [1.416, 9.505, 20.834], [5.114, 4.267, 22.602], [2.39, 0.766, 22.403], [6.448, 4.359, 18.75], [0.979, 6.019, 22.891], [2.348, 9.522, 24.363], [3.642, 4.266, 23.991], [7.599, 2.521, 24.373], [7.642, 4.264, 22.41], [6.437, 2.62, 20.68], [2.688, 4.23, 20.273], [7.928, 0.767, 17.069], [7.642, 0.773, 22.41], [9.832, 7.957, 16.423], [7.641, 7.768, 22.409], [4.789, 9.517, 24.414], [3.642, 0.766, 23.988], [9.291, 4.406, 18.822], [6.228, 6.017, 22.892], [6.537, 9.603, 20.782], [3.643, 7.766, 23.992], [7.599, 9.521, 24.363], [3.67, 2.658, 16.458], [2.392, 4.27, 22.404], [8.986, 2.591, 20.675], [8.893, 7.767, 23.993], [10.042, 2.516, 24.414], [10.363, 0.767, 22.599], [8.741, 7.088, 18.592], [7.421, 9.26, 17.455], [4.789, 2.515, 24.417], [1.231, 2.478, 20.558], [6.636, 0.758, 18.866], [2.595, 0.578, 20.149], [7.599, 6.019, 24.365], [6.179, 7.766, 19.147], [0.823, 7.677, 18.71], [2.391, 7.768, 22.408], [0.979, 9.518, 22.889], [8.894, 0.767, 23.993], [0.791, 9.11, 17.231], [1.312, 4.652, 18.603], [5.481, 6.581, 16.999], [9.066, 2.446, 16.22], [7.94, 5.663, 16.368], [7.331, 8.121, 14.981], [3.743, 0.713, 16.379], [6.517, 2.329, 16.995], [3.577, 7.424, 18.474], [2.398, 4.017, 16.886], [0.249, 1.161, 14.013], [4.719, 8.167, 14.798], [4.496, 9.385, 17.05], [3.879, 4.216, 18.523], [2.107, 8.355, 16.237], [8.059, 7.541, 16.654], [1.146, 2.306, 17.59], [1.684, 10.23, 18.461], [2.045, 0.537, 15.808], [6.228, 9.572, 14.396], [0.309, 1.805, 15.787], [9.118, 6.063, 20.765], [8.038, 3.778, 14.079], [9.194, 1.123, 18.68], [3.96, 7.477, 16.364], [1.247, 3.524, 15.456], [4.767, 0.351, 14.891], [10.284, 6.063, 19.273]]}, "run_times": ["melt and quench of 2 cells with the learned potential PET-MAD, 64 runs (172 atoms): 3,466 to 6,627 s each on 4 vCPUs (AMD EPYC, Intel Xeon).", "r²SCAN relaxation, 128 runs (172 atoms): 137 to 808 s each on 16 vCPUs (AMD EPYC, Intel Xeon).", "HSE06 single point, 4 runs (172 atoms): 474 to 618 s each on 16 vCPUs (AMD EPYC)."]}